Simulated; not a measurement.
{"formula": "RbTlMgF4", "space_group": "I4mm", "property": "lattice thermal conductivity", "of": {"temperature_K": 300}, "method": {"name": "the phonons' Boltzmann equation with three-phonon, four-phonon and isotope scattering, and wave-like tunnelling between branches, on forces from r²SCAN", "program": "The DFT code, phono3py 4.13 and FourPhonon 1.3, with our own scripts for the force constants", "known_error": "In our test of r²SCAN near 300 K on 7 crystals with such strongly damped phonons, it was typically a factor of 1.4 from the measured value, and mostly too low."}, "notes": ["The crystal is taken as perfectly ordered, and any mixing of its elements on one kind of site, as in a solid solution, would usually lower the conductivity, and greatly if their masses differ widely.", "The conductivity is a mean over directions, for the perfect lattice as it is at 0 K, whether or not that survives to this temperature.", "The force constants were fitted to the forces in 148 randomly displaced supercells, with Born charges found by perturbation theory with r²SCAN.", "The strongest bonds set the cubic forces' share, which says little of a loosely held atom.", "The carriers' medians are weighted by the heat that each mode carries, and that of the free path needn't be the product of the other two. These medians follow whichever modes still carry the heat, so more scattering can raise them.", "The carriers' speed along a direction is only its part that way, and the figures that name no direction are of the mean.", "Branches are counted from the lowest at each wavevector.", "The phonons' mesh has 2,250 wavevectors, and a listed mode's share of the heat is that of all its equivalent wavevectors together. The modes nearest Γ also stand for the longer waves that the mesh misses, so their shares, and those of the lowest frequencies, depend on the mesh. The four-phonon rates are sampled at random, so the lifetime and share of a mode that is scattered mostly that way can be far off.", "Tunnelling between branches is in the conductivity, and is left out of the shares of the heat and of the medians.", "An element's sites are numbered in the order in which the structure lists them.", "Wavevectors q are in the reciprocal axes of the conventional cell.", "The vibrations are calculated without spin–orbit coupling, which can shift them with such heavy atoms.", "The remaining notes are on the crystal's structure and ground state.", "Without spin–orbit coupling, the gap in r²SCAN of a halide of Tl or Pb is typically about 10% too narrow.", "With spin–orbit coupling a gap in r²SCAN is usually too narrow, so it needn't be nearer the real one than the gap without."], "caution": "Some of these results are doubtful; see the notes after them.", "structure": {"cell": {"a": 4.03, "c": 14.048}, "sites": [["Rb", "2a", 0, 0, 0], ["Tl", "2a", 0, 0, 0.2988], ["Mg", "2a", 0, 0, 0.653], ["F", "2a", 0, 0, 0.5129], ["F", "2a", 0, 0, 0.7947], ["F", "4b", 0, 0.5, 0.1548]], "relaxed_in": "r²SCAN", "starting_structure": "a calculated one from the Alexandria database"}, "values": {"conductivity_W_per_m_K": 1.6, "conductivity_by_axis_W_per_m_K": {"a": 2.0, "b": 2.0, "c": 0.63}, "isotopically_pure_conductivity_W_per_m_K": 1.6, "conductivity_in_100_nm_grains_W_per_m_K": 1.4, "conductivity_by_axis_within_one_100_nm_grain_W_per_m_K": {"a": 1.8, "b": 1.8, "c": 0.52}, "frequency_below_which_heat_is_carried_in_100_nm_grains_cm-1": {"50%": 118, "90%": 344}, "percent_of_heat_by_the_lowest_three_branches_in_100_nm_grains": 38, "lattice_thermal_diffusivity_mm2_per_s": 0.69, "isochoric_heat_capacity_MJ_per_m3_K": 2.29, "heat_carriers": {"median_free_path_nm": 2.3, "median_speed_km_per_s": 1.9, "median_lifetime_ps": 1.4, "percent_of_heat_capacity_that_carries_half_the_heat": 4.7}, "heat_carriers_along_the_best_direction": {"median_speed_km_per_s": 1.6, "median_lifetime_ps": 1.1, "percent_of_heat_capacity_that_carries_half_the_heat": 3.1}, "heat_carriers_along_the_worst_direction": {"median_speed_km_per_s": 1.2, "median_lifetime_ps": 11, "percent_of_heat_capacity_that_carries_half_the_heat": 0.19}, "frequency_below_which_heat_is_carried_cm-1": {"50%": 75, "90%": 338}, "percent_of_heat_by_frequency_cm-1": {"0 to 50": 44, "50 to 100": 10, "100 to 150": 6, "150 to 200": 5, "200 to 250": 7, "250 to 300": 12, "300 to 350": 7, "350 to 400": 5, "over 400": 3}, "percent_of_heat_by_branch": {"1": 16, "2": 14, "3": 15, "4": 3, "5": 4, "6": 2, "7 to 21": 46}, "modes_that_carry_the_most_heat": [{"branch": 3, "at": "q = (1/15, 0, 0)", "equivalent_wavevectors": 4, "frequency_cm-1": 21, "speed_km_per_s": 3.6, "lifetime_ps": 26, "percent_of_heat": 3.4}, {"branch": 3, "at": "q = (1/15, 0, 1/5)", "equivalent_wavevectors": 8, "frequency_cm-1": 24, "speed_km_per_s": 3.2, "lifetime_ps": 17, "percent_of_heat": 2.9}, {"branch": 3, "at": "q = (0, 0, 1/5)", "equivalent_wavevectors": 2, "frequency_cm-1": 16, "speed_km_per_s": 3.2, "lifetime_ps": 46, "percent_of_heat": 1.8}, {"branch": 1, "at": "q = (1/15, 0, 0)", "equivalent_wavevectors": 4, "frequency_cm-1": 8, "speed_km_per_s": 1.5, "lifetime_ps": 78, "percent_of_heat": 1.7}, {"branch": 3, "at": "q = (1/15, 1/15, 1/5)", "equivalent_wavevectors": 8, "frequency_cm-1": 31, "speed_km_per_s": 3.0, "lifetime_ps": 11, "percent_of_heat": 1.4}, {"branch": 2, "at": "q = (1/15, 0, 1/5)", "equivalent_wavevectors": 8, "frequency_cm-1": 14, "speed_km_per_s": 2.1, "lifetime_ps": 19, "percent_of_heat": 1.4}, {"branch": 1, "at": "q = (1/15, 0, 1/5)", "equivalent_wavevectors": 8, "frequency_cm-1": 14, "speed_km_per_s": 1.9, "lifetime_ps": 24, "percent_of_heat": 1.4}, {"branch": 2, "at": "q = (1/15, 1/15, 1/5)", "equivalent_wavevectors": 8, "frequency_cm-1": 18, "speed_km_per_s": 1.9, "lifetime_ps": 24, "percent_of_heat": 1.2}], "heat_capacity_weighted_anharmonic_linewidth_percent_of_frequency": 6.1, "cubic_forces_at_classical_thermal_displacements_percent_of_harmonic": 20, "four_phonon_percent_of_heat_carrying_phonons_scattering": 23, "tunnelling_percent_of_conductivity": 17}, "ground_state": {"method": "r²SCAN", "program": "dft", "energy_above_hull_meV_per_atom": 13, "magnetic_order": "none"}, "notes_on_the_results": {"notes": ["The conductivity would be 30% higher without four-phonon scattering, and 1% lower in the relaxation-time approximation.", "Our own correction for the longest sound waves, which phono3py's mesh samples poorly, gives 6% of the conductivity.", "The grains' walls are taken to scatter every phonon. The conductivity in grains includes 0.27 W/(m K) of tunnelling, which was calculated again with the walls' scattering added to the modes' widths. The values by axis within one grain include tunnelling.", "Tunnelling isn't calculated again for the mean values without four-phonon scattering and with one isotope of each element, but is held at 0.27 W/(m K).", "By the fitted force constants, the lowest optical mode at Γ is 52 cm⁻¹, moving the atoms mostly perpendicular to c, with 47% of its kinetic energy on Tl, 33% on Rb and 17% on F; and the lowest mode of the waves that double the cell, at the zone-boundary point q = (0, 0, 1), is 22 cm⁻¹, moving the atoms mostly perpendicular to c, with 46% of its kinetic energy on Tl, 25% on F (12% on F3) and 22% on Rb. Under 40 cm⁻¹ the fit can be off by tens of cm⁻¹, and can hide a weak instability. A mode can be low because its atoms are heavy, so these shares needn't show which atom is held most loosely.", "At 300 K its phonons are strongly damped. Heat then also shifts their frequencies, which is left out, and can change the value by a third or more.", "A separate calculation of its harmonic spectrum, by frozen waves, found no imaginary mode at its own wavevectors."]}, "run_times": {"this_property": ["Drawing of randomly displaced supercells: 1 s on 4 vCPUs (AMD EPYC).", "r²SCAN single point, 152 runs: from 8 s (21 atoms, 12 k-points) to 33 s (35 atoms, 12 k-points) on 4 vCPUs (Intel Xeon), summing to 41 min.", "r²SCAN DFPT permittivity and Born charges with their ground state (7 atoms, 72 k-points, further k-points of its own for the field's response): 13 s on 4 vCPUs (Intel Xeon).", "phono3py and FourPhonon, phonon Boltzmann transport with three-phonon scattering and randomly sampled four-phonon processes, after a fit of force constants to given forces (7 atoms, 2,250 three-phonon q-points): 5.2 min on 16 vCPUs (AMD EPYC).", "Together these used 4.1 vCPU-hours."]}}